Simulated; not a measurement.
{"formula": "RbMnF3", "space_group": "Pm-3m", "property": "the electronic and static permittivities, Born charges and optical vibrations at Γ", "method": {"name": "the dielectric response, starting from the crystal as relaxed in B3LYP", "program": "our DFT code", "run_in": "B3LYP", "as_run": ["Our DFT code calculated the response to a field and the vibrations at Γ by perturbation theory in B3LYP, for the relaxed crystal, in its magnetic order. The force constants come from a coarser k-mesh than usual, on which soft polar vibrations come out too soft."], "by_quantity": ["birefringence: B3LYP, of the electrons alone, at long wavelengths; in size", "refractive index: B3LYP, of the electrons alone, at long wavelengths"], "in_general": "Perturbation theory gives the electronic permittivity and, except in most magnets, the Born charges. Where it can't take the ground state's functional, another stands in. Harmonic vibrations give the ions' part. Against measurements, r²SCAN's electronic permittivity was typically 5% off (HSE06's 2%), at worst 31% high or 66% low, and the top frequency 3%. Across 120 crystals, r²SCAN's static permittivity was typically 4% off below 20, and 21% above. Our DFT code gives the electrons' response and force constants. A repeat uses VASP. Our own scripts take slopes where runs give only forces or Berry phases, impose symmetry and sum rules, find the modes, and apply Gonze and Lee's formulas."}, "notes": ["Our DFT code calculated the response to a field and the vibrations at Γ by perturbation theory in B3LYP, for the relaxed crystal, in its magnetic order. The force constants come from a coarser k-mesh than usual, on which soft polar vibrations come out too soft."], "values": {"electronic_permittivity": 2.27, "static_permittivity": 8.9, "refractive_index": 1.505, "birefringence": 0, "lowest_optical_vibration_at_Γ_in_cm⁻¹": 100, "highest_vibration_at_Γ_without_the_longitudinal_shift_in_cm⁻¹": 343, "highest_vibration_at_Γ_with_the_longitudinal_shift_in_cm⁻¹": 434}, "structure": {"cell": {"a": 4.285}, "sites": [["Rb", "1a", 0, 0, 0], ["Mn", "1b", 0.5, 0.5, 0.5], ["F", "3c", 0, 0.5, 0.5]], "relaxed_in": "B3LYP", "starting_structure": "a calculated one from the Materials Project"}, "notes_on_the_results": {"notes": ["Electronic permittivity ε∞, with the ions held: 2.27. Well below the gap and above the vibrations, the mean gives a refractive index of 1.505.", "Born charges in e, as means over directions: Rb +1.24, Mn +2.39, F −1.21 (principal values −1.76, −0.94 and −0.94).", "Static permittivity, with the ions free and the cell held: 8.88. Of the 6.61 that the ions add to the mean, 3.11 comes from the vibration at 190 cm⁻¹ (kinetic energy 56% F and 44% Mn), 2.67 from that at 100 cm⁻¹ (56% Rb, 26% F and 18% Mn) and 0.83 from that at 343 cm⁻¹ (89% F and 11% Mn). The polar vibrations' mean frequency, weighted by what each adds and taken over inverse squares, is 135 cm⁻¹.", "Optical vibrations at Γ, without the longitudinal shift, in cm⁻¹: 100* (×3), 146 (×3), 190* (×3), 343* (×3). Those marked * are infrared-active. The lowest one's kinetic energy is 56% Rb, 26% F and 18% Mn, and the highest one's 89% F and 11% Mn. With the field that a long polar wave brings, the highest frequency in any direction is 434 cm⁻¹, and that vibration's kinetic energy is 74% F and 25% Mn."]}, "run_times": {"this_calculation": ["Our DFT code, B3LYP DFPT Γ-point phonons with their ground state (10 atoms, 3×3×3 k-mesh, spin-polarised): 3.1 min on 16 vCPUs (AMD EPYC).", "Our DFT code, B3LYP single point (10 atoms, 16 k-points, spin-polarised): 11 s on 16 vCPUs (AMD EPYC).", "Our DFT code, B3LYP DFPT permittivity and Born charges with their ground state (10 atoms, 16 k-points, spin-polarised): 42 s on 16 vCPUs (Intel Xeon).", "Together these used 64 vCPU-minutes."]}}